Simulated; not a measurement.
{"formula": "Sr4As2O", "space_group": "I4/mmm", "property": "large polarons", "method": {"name": "r²SCAN+rVV10, by Fröhlich's model and Feynman's solution of it, from the band masses, the Born charges and the vibrations at Γ, with the response to a field in r²SCAN", "program": "dft", "known_error": "In our tests on six simple semiconductors and halides, the electrons' coupling lay within 20% of the value that follows from measurements in five (listed by Devreese, arXiv:cond-mat/0004497) and was half of it in CuCl (whose measured phonon we took from memory), and holes, edges of d or f bands and compounds of Pb, Bi or Po weren't tested."}, "notes": ["Spin–orbit coupling is left out. Where the edge is made of the p, d or f levels of As, it can change a mass severalfold, and the other values change with the mass.", "Masses are in electron masses, at the polar phonons' energy from each band edge, and α is the Fröhlich coupling. The model leaves out short-range forces, which can trap a carrier whatever its α.", "Here k is in the reciprocal vectors of the cell that is given.", "The remaining notes are on the crystal's structure and ground state.", "The gap in r²SCAN+rVV10 is typically 20 to 30% too narrow, by our tests."], "values": {"electron_frohlich_coupling": 1.6, "electron_polaron_binding_meV": 39, "electron_polaron_mass_m_e": 0.39, "hole_frohlich_coupling": 2.79, "hole_polaron_binding_meV": 69, "hole_polaron_mass_m_e": 2.3, "mean_longitudinal_polar_phonon_meV": 24}, "structure": {"cell": {"a": 4.827, "c": 16.286}, "sites": [["Sr", "4c", 0, 0.5, 0], ["Sr", "4e", 0, 0, 0.1731], ["As", "4e", 0, 0, 0.3639], ["O", "2a", 0, 0, 0]], "relaxed_in": "r²SCAN+rVV10", "starting_structure": "a calculated one from the Materials Project"}, "ground_state": {"method": "r²SCAN+rVV10", "program": "dft", "energy_above_hull_meV_per_atom": 0, "magnetic_order": "none"}, "notes_on_the_results": {"notes": ["ε∞ is 6.71 and ε₀ is 30.7, and 1/ε∞ − 1/ε₀, as a mean over directions, is 0.116. The longitudinal polar modes that screen most lie between 12 and 50 meV. One mean stands for them only roughly.", "Electrons, at the zone-boundary point k = (0, 0, 1): the conductivity mass is 0.28, and α uses ⟨√m⟩² = 0.31. Summed over the polar modes, α is 1.60, and with a mean phonon of 24 meV the length √(ħ/2mω) is 22.7 Å. The polaron is bound by 38.9 meV, and its mass is 0.39. By direction and band, the masses run from about 0.21 to 0.83 or more, so one mass stands for them only roughly.", "Holes, at Γ: the conductivity mass is 1.1, and α uses ⟨√m⟩² = 0.99, over 3 bands. Summed over the polar modes, α is 2.79, and with a mean phonon of 24 meV the length √(ħ/2mω) is 12.7 Å. The polaron is bound by 69.2 meV, and its mass is 2.3. With the band's anisotropy, the coupling is taken to add to the polaron's mass as α = 3.54 would in a round band. The bands' mixing, which is left out, would make the polaron heavier. By direction and band, the masses run from about 0.16 to 3.5 or more, so one mass stands for them only roughly."]}, "run_times": {"this_property": ["r²SCAN+rVV10 finite-difference Γ-point phonons with their ground state (7 atoms, 72 k-points): 79 s on 16 vCPUs (AMD EPYC).", "r²SCAN DFPT permittivity and Born charges with their ground state (7 atoms, 72 k-points, 864-point k-mesh for the field's response in a reduced basis): 3.9 min on 4 vCPUs (AMD EPYC).", "r²SCAN+rVV10 single point with band energies, 2 runs (7 atoms, 75 k-points, bands at 49 k-points): 10 to 11 s each on 4 vCPUs (AMD EPYC).", "Together these used 38 vCPU-minutes."]}}